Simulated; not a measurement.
{"formula": "AlRhO4", "space_group": "I4_1md", "property": "relaxed structure and formation energy", "method": {"name": "r²SCAN", "program": "dft", "known_error": "On oxides and halides in our tests, it missed measured formation enthalpies by 0.07 eV per atom and volumes by 1% on average. Its competing phases and elements may have used any of our builds. Put on one zero, their energies agreed within 0.13 meV per atom in nine of ten, but about one magnetic run in fifty ended in another state."}, "notes": ["A learned potential took the relaxation's first steps, and DFT finished it. No distortion of lower symmetry was looked for, except any that an order of spins or orbitals brings, so the crystal may be unstable against one.", "The hull is built from a list of measured and predicted phases of these elements, in the same method. Most of those were relaxed by a learned potential and then loosely by DFT, which in a few left the potential's cell as it was.", "In our tests the cohesive energies of 22 transition metals missed by 0.4 eV per atom on average, and a compound carries its elements' errors in proportion.", "A label such as O1 counts that element's sites, in the structure's order.", "The formation energy is relative to fcc Al, fcc Rh and O₂ molecules.", "Our list of phases has no other structure of this formula, so none was compared.", "Without a U, r²SCAN can turn an insulating oxide or halide with moments into a metal.", "The calculation leaves out spin–orbit coupling, which is strong on Rh, and can change or remove the moments, and with them the order and any gap.", "r²SCAN can give a metal moments that are too large, or that the real one lacks, and can choose the wrong order."], "caution": "Some of these results are doubtful; see the notes after them.", "values": {"formation_energy_eV_per_atom": -1.786, "energy_above_hull_meV_per_atom": 73, "cohesive_energy_eV_per_atom": 5.19, "band_gap_eV": 0.0, "states_at_fermi_level_per_eV_per_atom": 0.15, "unenhanced_sommerfeld_coefficient_mJ_per_K2_per_mol_of_atoms": 0.34, "density_g_per_cm3": 5.56, "volume_Å3_per_atom": 9.65, "magnetic_order": "antiferromagnetic", "kind_of_order_is_decided_in_this_method": true, "net_moment_μB_per_formula_unit": 0.0, "dimensions_of_bonding": 3, "is_polar": true, "nearest_neighbours_Å": {"Al–O": 1.86, "Rh–O": 1.92}, "neighbours": {"Al": "6 O (2 at 1.86, 2 at 1.89 and 2 at 1.92 Å) [AlO₆ octahedron, angles 79 to 99°]", "Rh": "6 O (2 at 1.92, 2 at 1.94 and 2 at 1.96 Å) [RhO₆ octahedron, angles 77 to 102°]", "O1": "1 Al at 1.92 Å and 2 Rh at 1.92 and 1.96 Å", "O2": "2 Al at 1.86 and 1.89 Å and 1 Rh at 1.94 Å"}, "shortest_distances_of_other_pairs_Å": {"Al–Rh": 2.87, "Al–Al": 3.46, "Rh–Rh": 3.46}, "lowest_mixture_of_other_formulas": [{"formula": "RhO2", "space_group": "P4_2/mnm", "share_of_atoms": 0.5, "formation_energy_eV_per_atom": -0.956, "structure_is_from": "the Materials Project"}, {"formula": "Al2O3", "space_group": "R-3c", "share_of_atoms": 0.417, "formation_energy_eV_per_atom": -3.308, "structure_is_from": "the Materials Project"}, {"formula": "O2", "space_group": "C2/m", "share_of_atoms": 0.083, "formation_energy_eV_per_atom": -0.028, "structure_is_from": "the Materials Project"}], "energy_above_that_mixture_meV_per_atom": 73}, "structure": {"cell": {"a": 6.265, "c": 5.898}, "sites": [["Al", "4a", 0, 0, 0], ["Rh", "4a", 0, 0, 0.4871], ["O", "8b", 0, 0.1939, 0.7482], ["O", "8b", 0, 0.1989, 0.2347]], "relaxed_in": "r²SCAN", "before_relaxation": {"source": "a calculated one from the Alexandria database", "space_group": "I4_1md", "cell": {"a": 6.336, "c": 5.978}, "sites": [["Al", "4a", 0, 0, 0], ["Rh", "4a", 0, 0, 0.4862], ["O", "8b", 0, 0.1939, 0.7473], ["O", "8b", 0, 0.2003, 0.2311]]}}, "notes_on_the_results": {"notes": ["The states at the Fermi level are averaged over about 0.1 eV. Its bands overlap so little that this average may be what gives it most of them, so they and the Sommerfeld coefficient are only rough.", "Through its 6 O, Al shares edges with 2 Rh, and corners with 4 Al (Al–O–Al 135°) and 4 Rh. Through its 6 O, Rh shares edges with 2 Al, and corners with 4 Al and 4 Rh (Rh–O–Rh 126°).", "It has no gap, as the valence and conduction bands overlap, by at least 0.14 eV."]}, "run_times": {"relaxation_and_ground_state": ["The learned potential PET-MAD, first guess at the structure, which DFT may not use (12 atoms): 11 s on 4 vCPUs (AMD EPYC).", "r²SCAN single point, 7 runs (12 atoms): from 6 s (192 k-points, light settings) to 22 s (72 k-points, spin-polarised) on 4 vCPUs (AMD EPYC), summing to 90 s.", "r²SCAN single point, 9 runs: from 8 s (24 atoms, 108 k-points, light settings) to 39 s (24 atoms, 384 k-points, spin-polarised) on 16 vCPUs (AMD EPYC), summing to 2.5 min.", "r²SCAN relaxation, 6 runs (spin-polarised): from 13 s (12 atoms, 7×7×7 k-mesh, 6 steps) to 43 s (24 atoms, 192 k-points, 6 steps) on 16 vCPUs (AMD EPYC), summing to 2.2 min.", "r²SCAN single point with band energies, 3 runs (24 atoms, 384 k-points, spin-polarised): from 36 s (bands at 8 k-points) to 91 s (bands at 298 k-points) on 16 vCPUs (AMD EPYC), summing to 2.8 min.", "Together these used 2.1 vCPU-hours."]}}